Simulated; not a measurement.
{"molecule": "AuCl(C2H4)", "what": "How chloro(ethylene)gold ionises, takes up an electron and breaks into ions, in the gas", "formula": "C2H4AuCl", "ligands": {"C2H4": "ethylene"}, "about": "Each species is calculated as one molecule in vacuum, in its lowest form found. Molecules are chosen to fill series, and some have never been made.", "series": ["The ions of MCl(C2H4), in the gas", "The ions of AuClL (L neutral), in the gas", "Ions by the loss of Cl from MCl(C2H4), in the gas", "Ions by the loss of Cl from AuClL (L neutral), in the gas", "Ions by the loss of C2H4 from MCl(C2H4), in the gas", "Ions by the loss of L from AuClL (L neutral), in the gas"], "method": {"program": "PySCF 2.15.1, with density fitting. Our own code converges most of its orbitals, by direct minimisation, moves the atoms, and does some of its sums in a faster order.", "structures": "Relaxed in ωB97X-D3(BJ) and def2-TZVP (def2-SVP on C and H past 12 atoms), with core potentials beyond Kr, and with diffuse s and p functions for an anion. Differences of its forces gave the harmonic vibrations. Hirshfeld's charges and spins rest on spherical, spin-restricted Hartree–Fock atoms in their ground configurations, with fractional fillings.", "search": "A neutral's shapes, conformers and spins were searched with the learned potential OrbMol-v2, and then with DFT. Each ion was relaxed in its likely spins, first in def2-SVP, from the neutral's structure, from forms that the potential proposed and, with up to 8 atoms, from stretched and bent ones. It's the lowest form that any start reached, even if its bonds changed. Other isomers weren't searched for, and may lie lower.", "energies": "Differences of single points on those structures, with all electrons and scalar relativity (X2C), in x2c-TZVPPall with diffuse s, p and d functions (on H, x2c-TZVPall with a diffuse s). Each electronic state is the lowest found in ωB97X-D3(BJ), and the other methods start from it. Open shells are unrestricted, and so is a singlet where that was found to lower it. The main method is ωB97M-V, whose VV10 term is added after convergence, and B2GP-PLYP is a double hybrid. Each species has the spin that is lowest in ωB97M-V, unless all three other functionals put another lower. PBE0, and r²SCAN more so, tend to spread a hole or an extra electron too widely, which makes such ions too stable. An anion counts only if it holds its electron, in ωB97M-V and at its own structure, since the energy of one that doesn't depends on the basis.", "CCSD(T)": "On BHandHLYP's determinant of the same state, in x2c-QZVPPall with diffuse s to f functions (on H, x2c-TZVPPall with diffuse s and p). The empty orbitals are cut to the natural ones with fillings over about 10⁻⁴, and MP2 adds the rest. The valence is correlated, with the outer core of groups 1 to 12 and the filled d shell of groups 13 and 14. It isn't extrapolated to a complete basis.", "shared_terms": "Every method's value includes the same spin–orbit shift, from two-component X2C with Boettger's screening, in a split-valence basis, with 30% exact and 70% non-collinear Slater exchange, whose spin part is scaled where a transition metal's spin would otherwise change. In tests that scaling itself lowered a state by up to 0.14 eV (2% of an ionisation energy), and which states had it isn't recorded. The shift can also miss much of a degenerate level's lowering, which matters most in small radicals of heavy metals. Adiabatic values and thresholds are for 0 K, with the same unscaled zero-point energies. Vertical ones have none. An affinity is positive where the anion lies below the neutral.", "neutrals_whose_search_was_refined_in_PBE0-D3(BJ)_in_dft": ["AuCl(C2H4)", "AuCl", "C2H4"]}, "checks_against_measurements": ["On 24 measured vertical ionisation energies of transition metals' compounds (d⁰ and d¹⁰ halides and oxides, metallocenes and two carbonyls), ωB97M-V is off by a mean of 0.22 eV (2.3%), which passes the limit of 5% that was set beforehand, as do its trends. It had no case like this one, so this counts as unchecked.", "On 23 measured adiabatic ionisation energies of transition metals' compounds (small oxides, carbonyls, Cp compounds and three monofluorides), ωB97M-V is off by a mean of 0.22 eV (2.9%), which passes the limit of 5% that was set beforehand, as do its trends. It had no case like this one, so this counts as unchecked.", "On 36 measured adiabatic electron affinities of transition metals' compounds (mostly oxides and carbonyls, with only two halides), ωB97M-V is off by a mean of 0.20 eV (9.8%), which passes the limit of 12% that was set beforehand, as do its trends. It had no case like this one, so this counts as unchecked.", "On 14 measured vertical detachment energies (two thirds of them of metal halides' closed-shell anions), ωB97M-V is off by a mean of 0.13 eV (2.7%), but that is too few to judge. It gave no value for 1 more. Its mean signed error is -2.0%, and its largest is 0.22 eV. Its differences between related molecules are 17% off, and 5 of the 5 that are clearly not zero have the right sign. The other methods' mean errors are PBE0-D3(BJ) 11.1% on 14, r²SCAN-D4 15.0% on 14, B2GP-PLYP-D3(BJ) 5.4% on 14, CCSD(T) 1.2% on 14.", "On 16 measured thresholds of dissociative ionisation (of halomethanes, three hydrides and three carbonyls), ωB97M-V is off by a mean of 0.25 eV (2.1%), which passes the limit of 3% that was set beforehand, as do its trends. It had no case like this one, so this counts as unchecked.", "Vertical affinities and the other thresholds have no check of their own."], "check_of_the_search": "120 of these molecules, of up to 25 atoms, were drawn at random and calculated again from other starts, with twice the search. Of 63 main-group ones, 59 kept their ionisation energies and adiabatic affinity within 0.05 eV (about 0.5% of an ionisation energy), and in 1 a value changed by over 0.2 eV or only one search found the ion. Of 57 with a transition metal, 54 kept their ionisation energies and adiabatic affinity within 0.05 eV (about 0.5% of an ionisation energy), and in none a value changed by over 0.2 eV or only one search found the ion.", "check_in_a_second_code": "Psi4 1.11 repeated ωB97M-V's single points for 56 small molecules drawn at random, from its own first guess and with no search for the electronic state. Of 99 adiabatic ionisation energies and affinities, 88 agree within 0.02 eV (about 0.2% of an ionisation energy, or 1% of an affinity), and 9 differ by over 0.1 eV. In 8 of those Psi4's total energies are the higher, as they would be if it stopped in a higher state. The median difference is 0.3 meV. ", "doubts": ["Some of these results are doubtful; see the notes after them."], "ionisation": {"vertical_ionisation_energy": {"eV": {"ωB97M-V": 9.7, "PBE0-D3(BJ)": 9.61, "r²SCAN-D4": 9.58, "B2GP-PLYP-D3(BJ)": 9.72, "CCSD(T)": 9.78}, "agreement": "They agree on its sign, and span 0.20 eV (2% of ωB97M-V's).", "of_which_eV": {"spin–orbit": -0.07}}, "adiabatic_ionisation_energy": {"eV": {"ωB97M-V": 9.65, "PBE0-D3(BJ)": 9.59, "r²SCAN-D4": 9.56, "B2GP-PLYP-D3(BJ)": 9.69, "CCSD(T)": 9.74}, "agreement": "They agree on its sign, and span 0.18 eV (2% of ωB97M-V's).", "of_which_eV": {"zero-point": -0.01, "spin–orbit": -0.08}}, "the_ion's_relaxation_from_the_neutral's_structure_in_ωB97M-V_eV": -0.03, "the_orbital_that_is_emptied_in_ωB97M-V": {"percent_on": {"Cl 3p": 80, "Au 5d": 19}, "rms_radius_Å": 1.5, "without_that_electron_it_is_a": "doublet"}}, "attachment": {"vertical_electron_affinity": {"eV": {"ωB97M-V": 0.08, "PBE0-D3(BJ)": 0.12, "r²SCAN-D4": 0.12, "B2GP-PLYP-D3(BJ)": 0.03, "CCSD(T)": 0.05}, "agreement": "They leave its sign open, as one is within 0.05 eV of zero, and span 0.09 eV (112% of ωB97M-V's).", "of_which_eV": {"spin–orbit": 0.02}}, "adiabatic_electron_affinity": {"eV": {"ωB97M-V": 0.77, "PBE0-D3(BJ)": 0.87, "r²SCAN-D4": 0.93, "B2GP-PLYP-D3(BJ)": 0.8, "CCSD(T)": 0.82}, "agreement": "They agree on its sign, and span 0.16 eV (21% of ωB97M-V's).", "of_which_eV": {"zero-point": 0.12, "spin–orbit": -0.01}}, "anion's_vertical_detachment_energy": {"eV": {"ωB97M-V": 2.15, "PBE0-D3(BJ)": 2.25, "r²SCAN-D4": 2.33, "B2GP-PLYP-D3(BJ)": 2.18, "CCSD(T)": 2.18}, "agreement": "They agree on its sign, and span 0.18 eV (8% of ωB97M-V's).", "of_which_eV": {"spin–orbit": 0.01}}, "the_ion's_relaxation_from_the_neutral's_structure_in_ωB97M-V_eV": -0.61, "the_extra_electron's_orbital_in_the_relaxed_anion_in_ωB97M-V": {"percent_on": {"C 2p": 74, "Au 6s": 16}, "rms_radius_Å": 2.0, "without_that_electron_it_is_a": "singlet"}}, "breaking": {"a_threshold_is": "The least energy that an electron has to bring, for two parts at rest in their lowest forms. An ion can appear later than that, since no barrier or rate of breaking is calculated, and attachment happens only at the molecule's resonances, which aren't calculated either. A negative threshold means that the step gives out energy. To break a bond into neutrals or an ion pair, an electron usually has to excite the molecule first, which can take several eV more than the energy given. Only the breaks that are listed were calculated, and another, such as one within a ligand or the loss of H2 or HX, may need less.", "breaks": [{"parts": [{"species": "Au(C2H4)", "name": "(ethylene)gold", "spins": {"Au(C2H4)": "doublet", "Au(C2H4)⁺": "singlet", "Au(C2H4)⁻": "singlet"}, "in_ωB97M-V_eV": {"adiabatic ionisation energy": 6.65, "adiabatic electron affinity, to Au(C2H4)⁻ (as loosely held pieces)": 1.6}, "notes": ["Au(C2H4)⁻ has 2 stretched or broken Au–C bonds (3.87 Å). Without the long bonds, its pieces are Au (Hirshfeld charge -0.85) and C2H4 (Hirshfeld charge -0.15).", "In the search's def2-SVP, the lowest form with the neutral's bonds is a triplet 1.7 eV higher, which may not be a minimum."]}, {"species": "Cl", "name": "chlorine atom", "spins": {"Cl": "doublet", "Cl⁺": "triplet", "Cl⁻": "singlet"}, "in_ωB97M-V_eV": {"adiabatic ionisation energy": 12.99, "adiabatic electron affinity": 3.59}}], "thresholds": [{"bond dissociation energy at 0 K": "AuCl(C2H4) → Au(C2H4) + Cl", "eV": {"ωB97M-V": 4.51, "PBE0-D3(BJ)": 4.52, "r²SCAN-D4": 4.58, "B2GP-PLYP-D3(BJ)": 4.47, "CCSD(T)": 4.44}, "agreement": "They agree on its sign, and span 0.14 eV (3% of ωB97M-V's).", "of_which_eV": {"zero-point": -0.08, "spin–orbit": 0.0}}, {"dissociative ionisation": "e⁻ + AuCl(C2H4) → Au(C2H4)⁺ + Cl + 2 e⁻", "eV": {"ωB97M-V": 11.17, "PBE0-D3(BJ)": 11.27, "r²SCAN-D4": 11.51, "B2GP-PLYP-D3(BJ)": 11.24, "CCSD(T)": 11.26}, "agreement": "They agree on its sign, and span 0.34 eV (3% of ωB97M-V's).", "of_which_eV": {"zero-point": -0.04, "spin–orbit": 0.01}, "dissociation_energy_of_AuCl(C2H4)⁺_into_these_in_ωB97M-V_eV": 1.52}, {"dissociative ionisation": "e⁻ + AuCl(C2H4) → Au(C2H4) + Cl⁺ + 2 e⁻", "eV": {"ωB97M-V": 17.5, "PBE0-D3(BJ)": 17.49, "r²SCAN-D4": 17.61, "B2GP-PLYP-D3(BJ)": 17.36, "CCSD(T)": 17.34}, "agreement": "They agree on its sign, and span 0.27 eV (2% of ωB97M-V's).", "of_which_eV": {"zero-point": -0.08, "spin–orbit": 0.03}, "dissociation_energy_of_AuCl(C2H4)⁺_into_these_in_ωB97M-V_eV": 7.85}, {"dissociative attachment": "e⁻ + AuCl(C2H4) → Au(C2H4)⁻ (as loosely held pieces) + Cl", "eV": {"ωB97M-V": 2.91, "PBE0-D3(BJ)": 2.83, "r²SCAN-D4": 2.91, "B2GP-PLYP-D3(BJ)": 2.67, "CCSD(T)": 2.48}, "agreement": "They agree on its sign, and span 0.43 eV (15% of ωB97M-V's).", "of_which_eV": {"zero-point": -0.12, "spin–orbit": 0.04}, "dissociation_energy_of_AuCl(C2H4)⁻_into_these_in_ωB97M-V_eV": 3.68}, {"dissociative attachment": "e⁻ + AuCl(C2H4) → Au(C2H4) + Cl⁻", "eV": {"ωB97M-V": 0.93, "PBE0-D3(BJ)": 1.0, "r²SCAN-D4": 1.01, "B2GP-PLYP-D3(BJ)": 0.96, "CCSD(T)": 0.92}, "agreement": "They agree on its sign, and span 0.09 eV (10% of ωB97M-V's).", "of_which_eV": {"zero-point": -0.08, "spin–orbit": 0.04}, "dissociation_energy_of_AuCl(C2H4)⁻_into_these_in_ωB97M-V_eV": 1.7}, {"ion pair": "e⁻ + AuCl(C2H4) → Au(C2H4)⁺ + Cl⁻ + e⁻", "eV": {"ωB97M-V": 7.58, "PBE0-D3(BJ)": 7.75, "r²SCAN-D4": 7.94, "B2GP-PLYP-D3(BJ)": 7.73, "CCSD(T)": 7.74}, "agreement": "They agree on its sign, and span 0.36 eV (5% of ωB97M-V's).", "of_which_eV": {"zero-point": -0.04, "spin–orbit": 0.05}}]}, {"parts": [{"species": "AuCl", "name": "gold monochloride", "spins": {"AuCl": "singlet", "AuCl⁺": "doublet", "AuCl⁻": "doublet"}, "in_ωB97M-V_eV": {"adiabatic ionisation energy": 10.28, "adiabatic electron affinity": 2.02}}, {"species": "C2H4", "name": "ethylene", "spins": {"C2H4": "singlet", "C2H4⁺": "doublet"}, "in_ωB97M-V_eV": {"adiabatic ionisation energy": 10.23}, "notes": ["No form of C2H4⁻ was found that holds its electron and lies less than 1 eV above C2H4, in ωB97X-D3(BJ) and without zero-point energy."]}], "thresholds": [{"bond dissociation energy at 0 K": "AuCl(C2H4) → AuCl + C2H4", "eV": {"ωB97M-V": 2.0, "PBE0-D3(BJ)": 2.17, "r²SCAN-D4": 2.34, "B2GP-PLYP-D3(BJ)": 2.19, "CCSD(T)": 2.07}, "agreement": "They agree on its sign, and span 0.34 eV (17% of ωB97M-V's).", "of_which_eV": {"zero-point": -0.1, "spin–orbit": 0.09}}, {"dissociative ionisation": "e⁻ + AuCl(C2H4) → AuCl⁺ + C2H4 + 2 e⁻", "eV": {"ωB97M-V": 12.28, "PBE0-D3(BJ)": 12.44, "r²SCAN-D4": 12.62, "B2GP-PLYP-D3(BJ)": 12.57, "CCSD(T)": 12.46}, "agreement": "They agree on its sign, and span 0.34 eV (3% of ωB97M-V's).", "of_which_eV": {"zero-point": -0.1, "spin–orbit": -0.06}, "dissociation_energy_of_AuCl(C2H4)⁺_into_these_in_ωB97M-V_eV": 2.63}, {"dissociative ionisation": "e⁻ + AuCl(C2H4) → AuCl + C2H4⁺ + 2 e⁻", "eV": {"ωB97M-V": 12.24, "PBE0-D3(BJ)": 12.38, "r²SCAN-D4": 12.51, "B2GP-PLYP-D3(BJ)": 12.46, "CCSD(T)": 12.54}, "agreement": "They agree on its sign, and span 0.30 eV (2% of ωB97M-V's).", "of_which_eV": {"zero-point": -0.16, "spin–orbit": 0.09}, "dissociation_energy_of_AuCl(C2H4)⁺_into_these_in_ωB97M-V_eV": 2.59}, {"dissociative attachment": "e⁻ + AuCl(C2H4) → AuCl⁻ + C2H4", "eV": {"ωB97M-V": -0.02, "PBE0-D3(BJ)": 0.06, "r²SCAN-D4": 0.07, "B2GP-PLYP-D3(BJ)": 0.06, "CCSD(T)": -0.08}, "agreement": "They disagree on its sign, and span 0.15 eV.", "of_which_eV": {"zero-point": -0.1, "spin–orbit": 0.07}, "dissociation_energy_of_AuCl(C2H4)⁻_into_these_in_ωB97M-V_eV": 0.76}, {"ion pair": "e⁻ + AuCl(C2H4) → AuCl⁻ + C2H4⁺ + e⁻", "eV": {"ωB97M-V": 10.22, "PBE0-D3(BJ)": 10.27, "r²SCAN-D4": 10.24, "B2GP-PLYP-D3(BJ)": 10.33, "CCSD(T)": 10.39}, "agreement": "They agree on its sign, and span 0.17 eV (2% of ωB97M-V's).", "of_which_eV": {"zero-point": -0.17, "spin–orbit": 0.07}}]}], "notes": ["In ωB97M-V the lowest dissociative ionisation here is e⁻ + AuCl(C2H4) → Au(C2H4)⁺ + Cl + 2 e⁻, at 11.17 eV. It's the lowest in the other methods too.", "In ωB97M-V the lowest dissociative attachment here is e⁻ + AuCl(C2H4) → AuCl⁻ + C2H4, at -0.02 eV. It's the lowest in the other methods too."]}, "structures": [{"species": "AuCl(C2H4)", "spin": "singlet", "in_ωB97X-D3(BJ)": {"parts": [{"part": "Au", "count": 1, "Hirshfeld_charge_e": 0.3}, {"part": "Cl", "count": 1, "distances_Å": {"Au–Cl": 2.254}, "Hirshfeld_charge_e": -0.37}, {"part": "C2H4", "count": 1, "distances_Å": {"Au–C": [2.164, 2.164]}, "Hirshfeld_charge_e": 0.07}], "angles_degrees": {"C2H4–Au–Cl": [180]}, "zero_point_energy_eV": 1.518, "harmonic_wavenumbers_cm⁻¹": "97 117 358 387 451 642 829 1034 1046 1049 1236 1311 1479 1600 3162 3171 3246 3265", "atoms_Å": "Au 0.000 0.000 0.000; Cl 0.195 -2.237 0.192; C 0.135 2.010 -0.791; C -0.491 2.062 0.437; H -0.443 2.015 -1.709; H 1.192 2.230 -0.886; H 0.063 2.324 1.332; H -1.572 2.110 0.509"}}, {"species": "AuCl(C2H4)⁺", "spin": "doublet", "⟨S²⟩_in_ωB97M-V": 0.75, "starts_relaxed": {"by the learned potential": 22, "by DFT": 5}, "in_ωB97X-D3(BJ)": {"parts": [{"part": "Au", "count": 1, "Hirshfeld_charge_e": 0.49, "Hirshfeld_spin": 0.22}, {"part": "Cl", "count": 1, "distances_Å": {"Au–Cl": 2.238}, "Hirshfeld_charge_e": 0.21, "Hirshfeld_spin": 0.78}, {"part": "C2H4", "count": 1, "distances_Å": {"Au–C": [2.23, 2.23]}, "Hirshfeld_charge_e": 0.3, "Hirshfeld_spin": 0.01}], "angles_degrees": {"C2H4–Au–Cl": [180]}, "zero_point_energy_eV": 1.504, "harmonic_wavenumbers_cm⁻¹": "58 84 315 336 348 571 830 1072 1078 1091 1240 1334 1478 1607 3151 3159 3242 3260", "atoms_Å": "Au 0.000 0.000 0.000; Cl 0.199 -2.221 0.187; C 0.117 2.082 -0.792; C -0.494 2.130 0.438; H -0.468 2.057 -1.706; H 1.182 2.273 -0.895; H 0.073 2.361 1.336; H -1.577 2.145 0.524"}}, {"species": "AuCl(C2H4)⁻", "spin": "doublet", "⟨S²⟩_in_ωB97M-V": 0.76, "starts_relaxed": {"by the learned potential": 18, "by DFT": 5}, "in_ωB97X-D3(BJ)": {"parts": [{"part": "Au", "count": 1, "Hirshfeld_charge_e": 0.01, "Hirshfeld_spin": 0.13}, {"part": "Cl", "count": 1, "distances_Å": {"Au–Cl": 2.357}, "Hirshfeld_charge_e": -0.55, "Hirshfeld_spin": 0.03}, {"part": "C2H4", "count": 1, "distances_Å": {"Au–C": [2.083, 2.883]}, "Hirshfeld_charge_e": -0.46, "Hirshfeld_spin": 0.84}], "angles_degrees": {"C2H4–Au–Cl": [162]}, "zero_point_energy_eV": 1.4, "harmonic_wavenumbers_cm⁻¹": "82 116 204 290 335 505 615 688 923 1044 1116 1245 1452 1492 3037 3085 3139 3223", "atoms_Å": "Au 0.000 0.000 0.000; Cl 0.086 -2.351 -0.154; C 1.343 2.542 0.213; C -0.042 2.078 0.141; H 1.943 2.608 -0.691; H 1.893 2.470 1.146; H -0.620 2.336 1.035; H -0.569 2.457 -0.742"}}], "notes_on_the_results": {"doubts": ["ωB97M-V is 0.43 eV from CCSD(T) for e⁻ + AuCl(C2H4) → Au(C2H4)⁻ (as loosely held pieces) + Cl, so the main value is unsure."]}, "run_times": ["ωB97X-D3(BJ) relaxations of a neutral species, with its vibrations, and its single points in four functionals and with spin–orbit coupling, and its ions at that structure, its Hartree–Fock orbitals and its dipole in small fields, in PySCF, 5 runs (1 to 8 atoms): 20 to 830 s each on 4 vCPUs (AMD EPYC).", "CCSD(T) in a quadruple-zeta basis, in PySCF, 6 runs (8 atoms): 180 to 1,441 s each on 16 vCPUs (AMD EPYC).", "search over the ions' shapes, conformers and spins, with the learned potential OrbMol-v2, 3 runs (6 to 8 atoms): 23 to 36 s each on 4 vCPUs (AMD EPYC).", "ωB97X-D3(BJ) relaxations of a cation, with its vibrations, and its single points in four functionals and with spin–orbit coupling, in PySCF, 5 runs (1 to 8 atoms): 14 to 869 s each on 4 vCPUs (AMD EPYC).", "ωB97X-D3(BJ) relaxations of an anion, with its vibrations, and its single points in four functionals and with spin–orbit coupling, in PySCF, 4 runs (1 to 8 atoms): 13 to 847 s each on 4 vCPUs (AMD EPYC, Intel Xeon).", "search over shapes, conformers and spins, with the learned potential OrbMol-v2 (7 atoms): 20 s on 4 vCPUs (AMD EPYC).", "CCSD(T) in a quadruple-zeta basis, in PySCF, 9 runs (2 to 7 atoms): 99 to 394 s each on 8 vCPUs (AMD EPYC, Intel Xeon).", "CCSD(T) in a quadruple-zeta basis, in PySCF, 5 runs (1 to 6 atoms): 6 to 25 s each on 4 vCPUs (AMD EPYC).", "ωB97X-D3(BJ) relaxations of an anion, in PySCF (6 atoms): 246 s on 4 vCPUs (Intel Xeon)."]}